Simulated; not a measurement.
{"formula": "Sc2RhPd", "space_group": "P4/mmm", "property": "plasma frequency and Fermi velocity", "method": {"name": "r²SCAN", "program": "The DFT code and BoltzTraP2 26.3.1", "known_error": "In our tests on 28 metals, its plasma frequencies missed the measured ones by 13% in the median and were mostly too high, most of all in the magnets Fe and FeSn, at 1.7 and 2.6 times the measured."}, "notes": ["BoltzTraP2 interpolated the bands from 264 irreducible k-points. The sums over the Fermi surface are at 300 K, without spin–orbit coupling. The plasma frequency is Drude's, unscreened. All electrons are taken to have one mean free path λ, which isn't calculated. Correlations that make electrons heavier are left out."], "caution": "The crystal's structure or ground state is in some doubt; see the notes after the results.", "values": {"plasma_frequency_eV": 5.48, "rms_fermi_velocity_1e5_m_per_s": 6.07, "resistivity_times_mean_free_path_1e-16_ohm_m2": 10.8, "lowest_plasma_frequency_eV": 4.81, "highest_plasma_frequency_eV": 6.61, "resistivity_times_mean_free_path_along_best_axis_1e-16_ohm_m2": 8.02, "resistivity_times_mean_free_path_along_worst_axis_1e-16_ohm_m2": 13.0}, "structure": {"cell": {"a": 3.212, "c": 6.671}, "sites": [["Sc", "2g", 0, 0, 0.2433], ["Rh", "1c", 0.5, 0.5, 0], ["Pd", "1d", 0.5, 0.5, 0.5]], "relaxed_in": "r²SCAN", "starting_structure": "a calculated one from the Alexandria database"}, "ground_state": {"method": "r²SCAN", "program": "dft", "energy_above_hull_meV_per_atom": 6, "magnetic_order": "none"}, "notes_on_the_results": {"notes": ["The plasma frequency is 4.81 eV in the ab plane and 6.61 along c, with a root mean square of 5.48. On their own k-mesh, these sums have 0.53 states per eV and atom at the Fermi level.", "The resistivity times λ is 13.0 × 10⁻¹⁶ Ω m² in the ab plane and 8.02 along c, with a harmonic mean of 10.8.", "The remaining notes are on the crystal's structure and ground state.", "Learned potentials relaxed some other structures of this formula and put them higher, and DFT didn't calculate them, so one may still be lower."]}, "run_times": {"this_property": ["r²SCAN single point with band energies, 3 runs (4 atoms, 576 k-points): from 11 s (bands at 108 k-points) to 16 s (bands at 264 k-points) on 4 vCPUs (AMD EPYC), summing to 42 s.", "BoltzTraP2, band interpolation and Boltzmann transport, 2 runs (4 atoms): 13 s (6 bands, 264 irreducible k-points) and 15 s (5 bands, 108 irreducible k-points) on 4 vCPUs (AMD EPYC).", "Together these used 4.7 vCPU-minutes."]}}